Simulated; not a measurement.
{"formula": "AlSb", "space_group": "F-43m", "property": "the electronic permittivity and Born charges in a chosen functional, on the same structure", "method": {"name": "the electrons' response, starting from the crystal as relaxed in r²SCAN+rVV10", "program": "our DFT code", "settings": {"functional": "r2scan"}, "run_in": "r²SCAN", "as_run": ["Our DFT code calculated the response to a field by perturbation theory in r²SCAN, on the structure from r²SCAN+rVV10."], "by_quantity": ["birefringence: r²SCAN, on the structure from r²SCAN+rVV10, of the electrons alone, at long wavelengths; in size", "electronic permittivity: r²SCAN, on the structure from r²SCAN+rVV10", "refractive index: r²SCAN, on the structure from r²SCAN+rVV10, of the electrons alone, at long wavelengths"], "in_general": "Perturbation theory in the chosen functional, with no U, gives the electrons' response to a uniform field, with local fields and exchange and correlation. The structure and magnetic order stay the ground state's, so a difference between functionals is the electrons' alone. Against about 20 crystals' measurements, the mean permittivity in PBEsol was typically 10% high, in r²SCAN 4% high and in HSE06 2% off, more at narrow gaps. Our DFT code, or in a repeat VASP, gives the permittivity and the Born charges, and our own scripts impose the crystal's symmetry and the charges' sum rule, and take square roots for the indices."}, "notes": ["Our DFT code calculated the response to a field by perturbation theory in r²SCAN, on the structure from r²SCAN+rVV10."], "structure": {"cell": {"a": 6.159}, "sites": [["Al", "4a", 0, 0, 0], ["Sb", "4c", 0.25, 0.25, 0.25]], "relaxed_in": "r²SCAN+rVV10", "starting_structure": "a measured one from the Crystallography Open Database"}, "values": {"electronic_permittivity_in_r²SCAN": 10.15, "refractive_index_in_r²SCAN": 3.186, "birefringence_in_r²SCAN": 0}, "notes_on_the_results": {"notes": ["Electronic permittivity ε∞, with the ions held: 10.15. Well below the gap and above the vibrations, the mean gives a refractive index of 3.186.", "Born charges in e, as means over directions: Al +1.84, Sb −1.84."]}, "run_times": {"this_calculation": ["Our DFT code, r²SCAN single point (2 atoms, 6×6×6 k-mesh): 1 s on 4 vCPUs (Intel Xeon).", "Our DFT code, r²SCAN DFPT permittivity and Born charges with their ground state (2 atoms, 6×6×6 k-mesh, 8×8×8 k-mesh for the field's response in a reduced basis): 19 s on 4 vCPUs (Intel Xeon).", "Together these used 80 vCPU-seconds."]}}